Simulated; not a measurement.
{"material": "GaN with Sc on 33.3% of the cation sites, as a (0001) film at +3% biaxial strain", "series": ["GaN with n Sc on cation sites, in a cell of 48 formula units, as a film at +3% strain: the number n changes", "GaN with 16 Sc on cation sites, in a cell of 48 formula units, as a film: the strain changes", "GaN with 16 X on cation sites, in a cell of 48 formula units, as a film at +3% strain: the element X changes"], "method": "Plane-wave PAW DFT in our DFT code, with static nuclei, in a neutral periodic cell of 48 formula units, Ga32Sc16N48. Structures were searched with the learned potential PET-MAD, which also proposed the steps, and relaxed on r²SCAN+rVV10's forces at the k-point (¼, ¼, ¼). Values in r²SCAN, PBEsol and LDA are each relaxed again in that functional, on its own lattice, and HSE06's are single points on the r²SCAN+rVV10 structures. Energies, gaps and charges are taken on four k-points that include Γ, after a search for lower electronic states, which also tries spin in the main method, and in the others if the gap is narrow. A gap is between the last filled and the first empty level there, a defect's included. The smooth cutoff is centred at 570 eV, or 510 eV in HSE06. The film is a bulk cell with no surfaces, whose plane is held at this strain from the same composition's stress-free wurtzite phase (positive is tensile). Its height is free. The cations are in one fixed quasi-random arrangement. Coordinations are Hoppe's effective ones, with their weighted bond lengths. The layered structure is the wurtzite's own cell, relaxed with each column's mean buckling held at zero, so it needn't be a minimum. Two cells' levels are lined up by the mean electrostatic potential at their N atoms. There is no vibrational, surface or interface energy.", "known_errors": ["The checks against measurements give mean differences, for r²SCAN+rVV10 unless another method is named. Our marks were set beforehand. A value's is in brackets, and changes between compositions or stresses have to be within 50% of their size, with 80% going the right way.", "The lattice constant a, against AlScN and GaScN films: 0.8% off on 13 values (mark 1%); the changes are 31% off; 9 of 9 go the right way. This met our marks.", "The ratio c/a, against AlScN, AlBN, GaScN and ZnMgO films: 0.9% off on 20 values (mark 1.5%); the changes are 33% off; 12 of 12 go the right way. This met our marks.", "The HSE06 gap, against AlScN, AlBN, AlYN and ZnMgO films: 12% off on 13 values (mark 10%); the changes are 39% off; 7 of 8 go the right way. This missed our marks.", "The dopant's share past which rock salt is lower than wurtzite, against where it first appears in films: 33% off on 4 values (mark 25%). This missed our marks. It's 49% against 35 to 40% in AlScN, 37% against 58% in ZnMgO, and 19% against 30% in AlCrN.", "Other dopants weren't checked, nor the effects of vacancies or strain.", "VASP's r²SCAN+rVV10 differs by 1% on 7 energies (of 339 meV per formula unit on average).", "In undoped crystals, on 33 energies (of 350 meV per formula unit on average), the differences from the RPA are 3% for r²SCAN+rVV10, 5% for r²SCAN, 9% for PBEsol, 6% for LDA and 4% for HSE06.", "A doped cell's stress-free phases are searched twice, the second time harder. So a lower form may remain.", "Another quasi-random arrangement of the dopants changed 36 energies between phases by 5% on average, and 27 meV per formula unit at most."], "energy_over_the_wurtzite_phase_meV_per_formula_unit": {"layered hexagonal (held flat)": {"r²SCAN+rVV10": 174.6, "r²SCAN": 184.3, "PBEsol": 158.8, "LDA": 159.6, "HSE06": 186.3, "methods_agree_on_the_sign": "yes"}}, "lowest_of_these": {"r²SCAN+rVV10": "wurtzite", "r²SCAN": "wurtzite", "PBEsol": "wurtzite", "LDA": "wurtzite", "HSE06": "wurtzite"}, "changes": {"from": "GaN with Sc on 33.3% of the cation sites, as a (0001) film at 0% biaxial strain", "the layered hexagonal (held flat) phase's energy over the wurtzite phase's, in meV per formula unit": {"r²SCAN+rVV10": -145.3, "r²SCAN": -140.2, "PBEsol": -141.3, "LDA": -149.0, "HSE06": -142.9, "methods_agree_on_the_sign": "yes"}, "the wurtzite phase's gap, in eV": {"r²SCAN+rVV10": -0.47, "r²SCAN": -0.46, "PBEsol": -0.46, "LDA": -0.47, "HSE06": -0.49, "methods_agree_on_the_sign": "yes"}, "the wurtzite phase's last filled and first empty levels, in eV": {"HSE06": [0.32, -0.17]}}, "phases": {"wurtzite": {"search": "PET-MAD relaxed 17 starts, of which 17 kept this phase, and r²SCAN+rVV10 refined 1.", "r²SCAN+rVV10": {"a_A": 3.398, "c_A": 5.01, "c_over_a": 1.474, "mean_u": 0.4025, "least_and_most_buckling_of_a_column_A": [0.34, 0.56], "volume_per_cation_site_A3": 25.05, "by_element": {"Ga": {"coordination": 4.0, "bond_A": 1.981, "bader_charge_e": 1.63}, "Sc": {"coordination": 4.0, "bond_A": 2.107, "bader_charge_e": 1.91}, "N": {"coordination": 3.9, "bond_A": 2.014, "bader_charge_e": -1.73}}, "mean_stress_in_the_plane_GPa": 7.9}, "r²SCAN": {"a_A": 3.404, "c_A": 5.035}, "PBEsol": {"a_A": 3.398, "c_A": 5.008}, "LDA": {"a_A": 3.368, "c_A": 4.951}, "gap_eV": {"r²SCAN+rVV10": 2.46, "r²SCAN": 2.48, "PBEsol": 2.03, "LDA": 2.21, "HSE06": 3.25}}, "layered hexagonal (held flat)": {"r²SCAN+rVV10": {"a_A": 3.398, "c_A": 4.629, "c_over_a": 1.362, "mean_u": 0.5, "least_and_most_buckling_of_a_column_A": [0.0, 0.0], "volume_per_cation_site_A3": 23.14, "by_element": {"Ga": {"coordination": 3.6, "bond_A": 1.954, "bader_charge_e": 1.68}, "Sc": {"coordination": 4.5, "bond_A": 2.102, "bader_charge_e": 1.89}, "N": {"coordination": 3.8, "bond_A": 1.999, "bader_charge_e": -1.75}}, "mean_stress_in_the_plane_GPa": -5.9}, "r²SCAN": {"a_A": 3.404, "c_A": 4.654}, "PBEsol": {"a_A": 3.398, "c_A": 4.625}, "LDA": {"a_A": 3.368, "c_A": 4.575}, "gap_eV": {"r²SCAN+rVV10": 2.21, "r²SCAN": 2.19, "PBEsol": 1.77, "LDA": 1.92, "HSE06": 2.96}, "last_filled_and_first_empty_levels'_shifts_from_the_wurtzite_phase_eV": {"HSE06": [0.58, 0.3]}}}, "r²SCAN+rVV10_structure_of_the_wurtzite_phase": {"cell_A": [[10.194, 0.0, 0.0], [0.0, 11.771, 0.0], [0.0, 0.0, 10.02]], "fractional_positions": {"Ga": "0.9993 0.0091 0.0023; 0.1677 0.2435 0.0023; 0.9983 0.1608 0.2542; 0.9939 0.0054 0.5045; 0.1540 0.2552 0.5031; 0.9952 0.1710 0.7537; 0.1656 0.4144 0.7568; 0.9931 0.6694 0.2551; 0.1572 0.9220 0.2555; 0.9922 0.4955 0.5079; 0.9975 0.6695 0.7481; 0.1613 0.9208 0.7513; 0.3333 0.1685 0.2622; 0.5058 0.4072 0.2622; 0.5102 0.2471 0.5070; 0.3408 0.4968 0.0095; 0.5007 0.7473 0.0013; 0.5098 0.9188 0.2563; 0.5120 0.7497 0.5043; 0.5024 0.9119 0.7500; 0.8334 0.2464 0.0046; 0.6684 0.1610 0.2556; 0.6725 0.9976 0.5070; 0.8322 0.2497 0.5032; 0.6746 0.1657 0.7531; 0.8309 0.4144 0.7563; 0.6584 0.4969 0.0025; 0.8358 0.9192 0.2555; 0.6776 0.5018 0.5044; 0.8296 0.7501 0.5062; 0.6723 0.6678 0.7567; 0.8394 0.9218 0.7512", "Sc": "0.1607 0.4116 0.2352; 0.9977 0.4995 0.9828; 0.1620 0.7554 0.9988; 0.1577 0.7531 0.4914; 0.3319 0.0003 0.0034; 0.4996 0.2529 0.9942; 0.3354 0.9973 0.4836; 0.3287 0.1647 0.7328; 0.5044 0.4192 0.7350; 0.3378 0.6714 0.2434; 0.3300 0.4954 0.4840; 0.3336 0.6663 0.7443; 0.6694 0.0000 0.9920; 0.8309 0.4129 0.2422; 0.8351 0.7559 0.9907; 0.6695 0.6676 0.2425", "N": "0.9973 0.0015 0.1973; 0.1656 0.2338 0.1982; 0.9947 0.1673 0.4484; 0.1482 0.4137 0.4433; 0.9993 0.0069 0.6978; 0.1505 0.2563 0.6972; 0.9993 0.1722 0.9480; 0.1786 0.4101 0.9597; 0.9952 0.5118 0.1895; 0.1575 0.7568 0.2136; 0.9845 0.6583 0.4527; 0.1508 0.9261 0.4486; 0.9983 0.4994 0.7106; 0.1579 0.7561 0.7046; 0.9998 0.6687 0.9410; 0.1564 0.9274 0.9472; 0.3356 0.0008 0.2212; 0.5006 0.2445 0.2071; 0.3319 0.1796 0.4633; 0.5157 0.4111 0.4622; 0.3339 0.9874 0.6965; 0.5125 0.2430 0.7040; 0.3270 0.1680 0.9417; 0.4979 0.4244 0.9436; 0.3441 0.4913 0.2152; 0.5040 0.7628 0.1957; 0.3425 0.6741 0.4564; 0.5173 0.9113 0.4508; 0.3209 0.4945 0.6923; 0.5143 0.7500 0.6993; 0.3367 0.6608 0.9629; 0.4983 0.9057 0.9441; 0.6700 0.0000 0.2013; 0.8338 0.2368 0.1988; 0.6698 0.1622 0.4516; 0.8330 0.4132 0.4519; 0.6702 0.9997 0.7043; 0.8328 0.2513 0.6980; 0.6750 0.1710 0.9462; 0.8198 0.4099 0.9539; 0.6549 0.4926 0.1975; 0.8411 0.7596 0.1982; 0.6710 0.6650 0.4508; 0.8348 0.9165 0.4521; 0.6821 0.5083 0.6990; 0.8340 0.7547 0.7048; 0.6609 0.6606 0.9550; 0.8459 0.9271 0.9434"}}, "run_times": ["one phase's search with PET-MAD, and its r²SCAN+rVV10 relaxations in our DFT code (96 atoms): 135 s on 4 vCPUs (AMD EPYC).", "one phase's search with PET-MAD, and its r²SCAN+rVV10 relaxations in our DFT code (96 atoms): 121 s on 8 vCPUs (AMD EPYC).", "one phase's r²SCAN+rVV10 relaxations in our DFT code as a clamped film, with starts and steps from PET-MAD (96 atoms): 162 s on 8 vCPUs (AMD EPYC).", "one route's r²SCAN+rVV10 relaxations and elastic bands in our DFT code, with starts and steps from PET-MAD (96 atoms): 1,054 s on 8 vCPUs (Intel Xeon).", "r²SCAN+rVV10 single points in our DFT code, with a search for lower electronic states and Bader charges (96 atoms): 551 s on 8 vCPUs (AMD EPYC).", "the phases, bands and saddle relaxed again in r²SCAN, in our DFT code, with steps from PET-MAD (96 atoms): 632 s on 8 vCPUs (Intel Xeon).", "r²SCAN single points in our DFT code, with a search for lower electronic states (96 atoms): 394 s on 8 vCPUs (Intel Xeon).", "the phases, bands and saddle relaxed again in PBEsol, in our DFT code, with steps from PET-MAD (96 atoms): 349 s on 8 vCPUs (AMD EPYC).", "PBEsol single points in our DFT code, with a search for lower electronic states (96 atoms): 104 s on 8 vCPUs (Intel Xeon).", "the phases, bands and saddle relaxed again in LDA, in our DFT code, with steps from PET-MAD (96 atoms): 348 s on 8 vCPUs (AMD EPYC).", "LDA single points in our DFT code, with a search for lower electronic states (96 atoms): 143 s on 8 vCPUs (Intel Xeon).", "HSE06 single points in our DFT code, with a search for lower electronic states (96 atoms): 1,553 s on 16 vCPUs (Intel Xeon)."]}